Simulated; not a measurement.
{"property": "adsorption energy", "adsorbate": "HfI4", "adsorbate_name": "hafnium tetraiodide", "adsorbate_formula": "HfI4", "surface": "bare anatase TiO₂(101)", "series": ["Adsorption of compounds of Hf on bare anatase TiO₂(101), changing the ligands", "Adsorption of the compounds MI4 on bare anatase TiO₂(101), changing the central atom M", "Adsorption of HfI4 on bare oxides, changing the oxide"], "definition": "The energy of the slab with one adsorbate, less those of the relaxed clean slab and the free adsorbate, so that a negative one means binding. It has no zero-point, thermal or spin–orbit term.", "method": "Plane-wave PAW DFT, with a dipole correction and Gaussian smearing of 0.01 eV, extrapolated to none. r²SCAN+rVV10 relaxed the slabs at a cutoff of 570 eV with the Γ point. rev-vdW-DF2, RPBE-D3, HSE06-D3 and ωB97M-V are self-consistent single points on those structures, at 510 eV (570 for ωB97M-V). D3 is the dftd3 library's, with zero damping for RPBE and Becke–Johnson damping for HSE06. The free adsorbate is in a box, at Γ. The DFT code's cutoffs are the middle of a smooth edge, and its single points have its search for lower electronic states. The slab's runs have no spin, and that with the adsorbate was tested for a magnetic state.", "slab": "The slab was cut from the bulk crystal, with 4 corrugated layers, of which the lowest is held. Its back is bare and relaxed. Its cell has 96 O and 48 Ti, and one adsorbate on one side, which is 0.86 per nm².", "search": "The learned potential PET-MAD with D3 and another learned potential proposed poses from 208 starts and 48 further moves. DFT took a few steps in 9 trials, and went on to relax 2. The search was for the whole molecule, and didn't look for its reactions, whose products may lie much lower. Starts were put in contact, so a barrier may lie between the gas and a structure here.", "known_errors": "Against 25 measured energies of small molecules on bare MgO, TiO₂ and ZnO, r²SCAN+rVV10 passed our check. It missed them by 0.12 eV on average (20% of their mean), always binding too strongly, and changes between like cases by 0.08 eV (23%). The other methods' errors in the energies were 9% in rev-vdW-DF2, 17% in RPBE-D3, 24% in HSE06-D3 and 19% in ωB97M-V. None of those adsorbates had Hf or I, so this case counts as unchecked. In 76 adsorptions of molecules on silicon and, less often, its oxide and nitride, mostly weak ones, the mean differences from our values corrected to CCSD(T) were 8% (0.05 eV) for r²SCAN+rVV10, 10% for rev-vdW-DF2, 12% for ωB97M-V, 15% for RPBE-D3 and 17% for HSE06-D3. In 70 random cases, two searches that were at least as thorough as this one differed by over 0.05 eV in five (by up to 1.2 eV, or about 50%), and in a sixth only one of them found a minimum with the molecule whole. So a lower structure is missed in a few per cent or more. In 25 cases, 1.3 to 2 times the area moved the energy by 0.02 eV on average (1%), and 0.19 at most. In 27 cases on nine crystalline faces, a slab half as thick again moved it by 0.01 eV on average (1%) and 0.08 at most, but on rutile TiO₂(110) the thickness moved it by up to 0.3 eV (12%).", "adsorption_energy_eV": {"r²SCAN+rVV10": -2.52, "rev-vdW-DF2": -2.03, "RPBE-D3": -1.64, "HSE06-D3": -3.22, "ωB97M-V": -2.69}, "agreement": "The 5 functionals agree on the sign. They span 1.58 eV, or 63% of r²SCAN+rVV10's value.", "log10_of_the_desorption_rate_per_s": {"about": "Only an estimate, which takes the binding energy for the barrier. Its prefactor of 1e16 per second is assumed, and could be off by two or three powers of ten. Each 0.1 eV of error in the energy is about another, and r²SCAN+rVV10 mostly binds too strongly, so the true rate is probably higher, and may lie outside the range. A reaction may come first.", "150 °C": {"r²SCAN+rVV10": -14, "range_over_the_functionals": [-22, -4]}, "300 °C": {"r²SCAN+rVV10": -6, "range_over_the_functionals": [-12, 2]}}, "in_r²SCAN+rVV10": {"geometry": {"about": "A bond here is a distance within 0.4 Å of the sum of two covalent radii, or 0.3 Å with H.", "binding": "Its Hf is bonded to 2 O of the surface; 3 of its I are each bonded to 1 Ti of the surface.", "bonds_to_the_surface": {"adsorbate Hf (which had bonds to 4 I) to surface O (which had bonds to 2 Ti)": {"ang": [2.07, 2.07], "bond_index_ICOBI": [0.66, 0.66]}, "adsorbate I (which had bonds to 1 Hf) to surface Ti (which had bonds to 5 O)": {"ang": [2.82, 2.82, 2.85], "bond_index_ICOBI": [0.53, 0.53, 0.45]}}, "height_of_its_lowest_Hf_over_the_outermost_O_ang": 1.45, "its_most_changed_bonds_free_and_adsorbed_ang": {"Hf–I": [[2.661, 2.944], [2.661, 2.944], [2.661, 2.894], [2.661, 2.802]]}, "largest_move_in_the_slab_but_for_H_ang": {"O": 0.42}, "shortest_distance_to_its_periodic_images_ang": 5.61}, "parts_of_the_energy_eV": {"straining_the_slab": 2.15, "straining_the_adsorbate": 3.08, "between_its_periodic_images_without_the_slab": -0.01, "joining_the_two_in_those_shapes": -7.74}, "rVV10's_term_within_the_whole_eV": -0.85, "bader_charges_e": {"net_on_the_adsorbate's_atoms": 0.35, "at_its_closest_bonds_before_and_after": {"adsorbate Hf (which had bonds to 4 I)": [2.0, 2.35], "surface O (which had bonds to 2 Ti)": [-1.04, -1.24], "adsorbate I (which had bonds to 1 Hf)": [-0.5, -0.47], "surface Ti (which had bonds to 5 O)": [2.29, 2.27]}}, "dipole_of_the_free_adsorbate_debye": 0.01, "shift_of_the_vacuum_level_on_adsorption_eV": 0.84, "vibrations": {"about": "Harmonic and unscaled. The slab is fixed but for atoms bonded to the adsorbate (unless 6.5 or more times as heavy as their partner), so some modes are partly the slab's. The zero-point change is with all of it fixed. The adsorbed list has only modes with over 12% of their kinetic energy on the adsorbate, so it may lack the Hf–O and I–Ti stretching against the surface, in which mostly the slab's lighter atom moves. Modes against the surface are rough, and those under 100 cm⁻¹ aren't listed.", "free_per_cm": [218, 217, 217, 166], "adsorbed_per_cm": [172, 145, 134, 125, 118, 109, 108], "change_of_zero_point_energy_on_adsorption_eV": 0.03}, "other_relaxed_structures": [{"binding": "Its Hf is bonded to 1 O of the surface; 3 of its I are each bonded to 1 Ti of the surface.", "closest_bonds": ["adsorbate Hf (which had bonds to 4 I) to surface O (which had bonds to 2 Ti), 2.02 Å", "adsorbate I (which had bonds to 1 Hf) to surface Ti (which had bonds to 5 O), 2.92 Å"], "energy_from_the_same_zero_eV": -2.2}], "structure": {"about": "In Å, from the slab's nearest atom, with z along the outward normal.", "cell_ang": [[11.325, 0.0, 0.0], [0.0, 10.247, 0.0], [0.0, 0.0, 34.0]], "adsorbate": ["Hf -1.49 -0.36 1.39", "I -1.49 2.50 1.86", "I -3.46 -2.49 1.88", "I 0.47 -2.49 1.88", "I -1.49 -0.22 4.19"], "nearest_atoms_of_the_slab": ["O 0.00 0.00 0.00", "O -2.98 0.00 0.00", "O -1.49 -2.15 -0.79", "Ti 0.43 -1.79 -0.85", "Ti -3.42 -1.79 -0.85", "Ti -1.49 3.46 -0.82", "O 2.32 -2.20 -0.80", "O -5.30 -2.20 -0.80", "O -1.49 5.15 -0.09", "O -3.40 2.97 -0.81", "O 0.41 2.97 -0.81", "O -1.49 1.59 -1.60", "O 0.40 -3.59 -1.54", "O -3.39 -3.59 -1.54", "Ti 0.36 1.13 -1.54", "Ti -3.35 1.13 -1.54", "O 2.27 -5.20 -0.11", "O -5.26 -5.20 -0.11"]}}, "orbital_levels_from_the_vacuum_eV": {"about": "A thin slab's edges differ from a thick crystal's, and may be those of either face. An empty level within 1.2 eV of the vacuum is left out.", "r²SCAN+rVV10": {"clean_slab_over_the_whole_zone": {"highest_filled": -7.73, "lowest_empty": -4.96}, "free_adsorbate": {"highest_filled": -7.1, "lowest_empty": -3.16}, "clean_slab_on_the_mesh": {"highest_filled": -7.85, "lowest_empty": -4.96}, "with_the_adsorbate_on_the_mesh": {"highest_filled": -6.5, "lowest_empty": -5.8, "shares_of_those_on_the_adsorbate": [0.91, 0.0]}}, "HSE06": {"clean_slab_over_the_whole_zone": {"highest_filled": -8.46, "lowest_empty": -4.55}, "free_adsorbate": {"highest_filled": -7.51, "lowest_empty": -2.93}, "clean_slab_on_the_mesh": {"highest_filled": -8.58, "lowest_empty": -4.55}, "with_the_adsorbate_on_the_mesh": {"highest_filled": -6.87, "lowest_empty": -5.47, "shares_of_those_on_the_adsorbate": [0.92, 0.0]}}}, "runs_below": "They are those on the slab with its adsorbate, and any that ran out of memory. The references' had like inputs, and are left out with their warnings. The first steps were stopped after six on purpose, which the DFT code can call a failure.", "run_times": ["relaxations with a learned potential, and not DFT (149 atoms): 12 s on one shared H100.", "search for poses with the learned potential PET-MAD-S 1.6.0 and D3 (149 atoms): 1,490 s on 16 vCPUs (AMD EPYC).", "r²SCAN+rVV10 first steps from several poses in the DFT code, 3 runs (149 atoms): 152 to 1,430 s each on 8 vCPUs (AMD EPYC, Intel Xeon).", "r²SCAN+rVV10 forces at displaced structures, for vibrations, in the DFT code (149 atoms): 1,906 s on 8 vCPUs (AMD EPYC).", "r²SCAN+rVV10 single point, 2 runs (149 atoms): 215 to 402 s each on 8 vCPUs (AMD EPYC).", "rev-vdW-DF2 and RPBE single points (149 atoms): 129 s on 8 vCPUs (Intel Xeon).", "HSE06 single point (149 atoms): 606 s on 8 vCPUs (AMD EPYC).", "run in the DFT code that needed more memory: 680 s on 8 vCPUs (Intel Xeon).", "ωB97M-V single point (149 atoms): 2,461 s on 16 vCPUs (Intel Xeon)."]}